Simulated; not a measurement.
{"material": "BaPdSn3", "space_group": "I4mm (107)", "method": "Plane-wave PAW DFT in our DFT code, on a perfect, fully ordered crystal, which may really be disordered, or stable only at another pressure or temperature. The main method, r²SCAN, relaxed it at 0 K within its space group, and searched its primitive cell for a lower electronic or magnetic state. Its Fermi surface is in r²SCAN, PBEsol, LAK (the meta-GGA of Lebeda, Aschebrock and Kümmel), HSE06 and r²SCAN with spin–orbit coupling, all from that structure and any moments, with no further search. Spin–orbit coupling is left out unless it's named. The interpolated bands were cut into sheets at a row of energies, for a thermal mean at 295 K, and Chambers's formula was summed over the electrons' semiclassical orbits on them, without magnetic breakdown. Except in any section on phonons, the scattering isn't calculated. Every state is assumed to have either the same mean free path λ or the same relaxation time, whose size then cancels from the weak-field Hall coefficient. In r²SCAN, PBEsol, HSE06 and r²SCAN with spin–orbit coupling the sheets are the program's coarser ones, since the run with the usual ones failed. The Hall tensors for assumed scattering in r²SCAN, PBEsol, HSE06 and r²SCAN with spin–orbit coupling, at 295 K, and any bands' parts of them, come instead from further runs, in which our own code summed the weak-field limit of Chambers's formula over the sheets' triangles, with no orbits. Those sheets were cut at the usual accuracy, though in r²SCAN, PBEsol, HSE06 and r²SCAN with spin–orbit coupling without the program's optional refinement.", "definitions": "The Hall tensor R is that of E = (R B) × J, and is negative for electrons. Its mean is a third of its trace. The Hall density is 1/|eR|, from that mean, and counts the carriers only for a single round pocket. ρλ is the resistivity times an equal path, and its mean is that of the mean conductivity. The Hall mobility is the size of the mean R over the mean resistivity, so in an anisotropic metal it mixes directions. It's left out where the anisotropy is extreme, or puts it above the mobility for every choice of axes. The ballistic conductance is per area of the named plane. x lies along a, y in the plane of a and b, and z at right angles to both.", "tests": "Our tests, as shares of a Hall tensor's largest component (or of 0.5e-10 m³/C, if that is more), for assumed scattering: in the main method, finer meshes and sheets moved about 4,000 metals' tensors at 0 K by a median 0.3%, about one in 100 by over 10%, and the worst by 56%. Our own sum over the triangles stands in for the orbits where the usual sheets failed, where ρλ differs over tenfold between directions, or where the tensors at 0 and 295 K lie very far apart. In PBEsol, VASP with BoltzTraP2 repeated 131 cells of up to 8 atoms within a median 2.5% for equal paths and 5% for equal times, though a tenth were over about 20% off, and the worst 73%. The finer settings moved the mean transverse magnetoresistance at 100 T nm by a median 0.3% of itself and up to 20%, where it's over 0.001%. HSE06's k-mesh is twice as coarse as the others', and neither it nor the phonons' meshes were tested.", "lab_check": "Our Hall coefficients missed their lab check, which was fixed beforehand for equal paths. In 15 nonmagnetic compounds at room temperature, two of them silicides and none an aluminide, the main method's differed from the measured ones by a median 59%, with one sign wrong, and 5 of 14 elements' signs were wrong too. For equal times the compounds' differed by 57%, with no sign wrong. With the phonons' own scattering they differed by 39%, with no sign wrong, in the 14 that gave a value. Most of the measurements are of films or were read off figures, and three doubtful ones were left out. Other studies of three of our worst misses, which we looked for only afterwards, differ from those used by up to tenfold and lie nearer to ours, so these figures may overstate our errors up to twofold.", "series": ["Crystals in I4mm with 1 Ba, 1+2 Sn and 1 X in the primitive cell: Hall coefficients", "Crystals in I4mm with 1 Ba, 1 Pd and 1+2 X in the primitive cell: Hall coefficients"], "doubts": ["Some of these results are doubtful; see the notes after them."], "with_the_phonons'_scattering": "Its phonons weren't calculated, so its stability is unchecked too.", "Hall_coefficient_at_295_K_for_assumed_scattering_1e-10_m3_C": {"r²SCAN": {"equal_mean_free_paths": {"field along a": -1.13, "field along c": 6.05, "mean": 1.27}, "equal_relaxation_times": {"field along a": 2.97, "field along c": 5.73, "mean": 3.89}}, "PBEsol": {"equal_mean_free_paths": {"field along a": -0.853, "field along c": 5.59, "mean": 1.29}, "equal_relaxation_times": {"field along a": 2.78, "field along c": 5.49, "mean": 3.68}}, "LAK": {"equal_mean_free_paths": {"field along a": -0.443, "field along c": 5.82, "mean": 1.65}, "equal_relaxation_times": {"field along a": 3.04, "field along c": 5.72, "mean": 3.93}}, "HSE06": {"equal_mean_free_paths": {"field along a": -1.2, "field along c": 6.08, "mean": 1.23}, "equal_relaxation_times": {"field along a": 2.81, "field along c": 5.73, "mean": 3.79}}, "r²SCAN with spin–orbit coupling": {"equal_mean_free_paths": {"field along a": -1.06, "field along c": 3.87, "mean": 0.583}, "equal_relaxation_times": {"field along a": 3.0, "field along c": 5.25, "mean": 3.75}}}, "its_mean_for_equal_paths": {"sign": "All 5 methods with a value have it positive, though they share that assumption.", "range_across_methods_1e-10_m3_C": 1.07, "as_percent_of_their_mean_size": 89.0}, "from_that_mean": {"r²SCAN": {"sign": "as of holes", "Hall_density_1e22_per_cm3": 4.92, "Hall_density_per_atom": 1.34, "Hall_mobility_for_each_nm_of_path_cm2_V_s": 0.64}, "PBEsol": {"sign": "as of holes", "Hall_density_1e22_per_cm3": 4.82, "Hall_density_per_atom": 1.32, "Hall_mobility_for_each_nm_of_path_cm2_V_s": 0.67}, "LAK": {"sign": "as of holes", "Hall_density_1e22_per_cm3": 3.79, "Hall_density_per_atom": 1.04, "Hall_mobility_for_each_nm_of_path_cm2_V_s": 0.833}, "HSE06": {"sign": "as of holes", "Hall_density_1e22_per_cm3": 5.08, "Hall_density_per_atom": 1.39, "Hall_mobility_for_each_nm_of_path_cm2_V_s": 0.623}, "r²SCAN with spin–orbit coupling": {"sign": "as of holes", "Hall_density_1e22_per_cm3": 10.7, "Hall_density_per_atom": 2.92, "Hall_mobility_for_each_nm_of_path_cm2_V_s": 0.284}}, "by_band_in_r²SCAN_for_equal_paths": {"about": "The bands near the Fermi level, upwards in energy, but for those with next to no part. Two that a screw axis sticks together on a face of the zone count as one.", "bands": [{"percent_of_the_conductivity": 8.3, "part_of_the_mean_Hall_coefficient_1e-10_m3_C": 1.29}, {"percent_of_the_conductivity": 35.9, "part_of_the_mean_Hall_coefficient_1e-10_m3_C": 4.84}, {"percent_of_the_conductivity": 55.8, "part_of_the_mean_Hall_coefficient_1e-10_m3_C": -4.87}]}, "magnetoresistance": {"about": "The rise of the resistivity in a field, in % and to no finer than 0.001, for equal paths. It depends only on the field times the path. A mean is over fields and currents along x, y and z. These values have no lab check.", "transverse_mean": {"r²SCAN": {"100 T nm": 2.2, "1000 T nm": 53.0}, "PBEsol": {"100 T nm": 2.3, "1000 T nm": 57.0}, "LAK": {"100 T nm": 2.1, "1000 T nm": 51.0}, "HSE06": {"100 T nm": 2.2, "1000 T nm": 53.0}, "r²SCAN with spin–orbit coupling": {"100 T nm": 2.0, "1000 T nm": 51.0}}, "longitudinal_mean": {"r²SCAN": {"100 T nm": 1.3, "1000 T nm": 21.0}, "PBEsol": {"100 T nm": 1.4, "1000 T nm": 23.0}, "LAK": {"100 T nm": 1.3, "1000 T nm": 21.0}, "HSE06": {"100 T nm": 1.4, "1000 T nm": 22.0}, "r²SCAN with spin–orbit coupling": {"100 T nm": 1.2, "1000 T nm": 20.0}}, "in_r²SCAN_at_100_T_nm": {"field along x": {"current along x": 1.7, "current along y": 2.4, "current along z": 1.3}, "field along y": {"current along x": 2.4, "current along y": 1.7, "current along z": 1.3}, "field along z": {"current along x": 2.9, "current along y": 2.9, "current along z": 0.7}}}, "Fermi_surface": {"r²SCAN": {"rho_lambda_1e-16_ohm_m2": {"along a": 17.8, "along c": 25.8, "mean": 19.8}, "mean_speed_1e5_m_s": 8.41, "ballistic_conductance_1e15_S_m2": {"(001)": 0.3, "(100)": 0.402, "(110)": 0.397, "(101)": 0.398, "(111)": 0.395}}, "PBEsol": {"rho_lambda_1e-16_ohm_m2": {"along a": 17.3, "along c": 25.3, "mean": 19.3}, "mean_speed_1e5_m_s": 7.95, "ballistic_conductance_1e15_S_m2": {"(001)": 0.309, "(100)": 0.414, "(110)": 0.41, "(101)": 0.408, "(111)": 0.406}}, "LAK": {"rho_lambda_1e-16_ohm_m2": {"along a": 17.5, "along c": 26.4, "mean": 19.7}, "mean_speed_1e5_m_s": 8.59, "ballistic_conductance_1e15_S_m2": {"(001)": 0.295, "(100)": 0.406, "(110)": 0.401, "(101)": 0.4, "(111)": 0.398}}, "HSE06": {"rho_lambda_1e-16_ohm_m2": {"along a": 17.5, "along c": 26.2, "mean": 19.7}, "mean_speed_1e5_m_s": 9.23, "ballistic_conductance_1e15_S_m2": {"(001)": 0.298, "(100)": 0.407, "(110)": 0.402, "(101)": 0.401, "(111)": 0.398}}, "r²SCAN with spin–orbit coupling": {"rho_lambda_1e-16_ohm_m2": {"along a": 18.6, "along c": 26.1, "mean": 20.6}, "mean_speed_1e5_m_s": 8.14, "ballistic_conductance_1e15_S_m2": {"(001)": 0.295, "(100)": 0.387, "(110)": 0.38, "(101)": 0.383, "(111)": 0.378}}}, "at_0_K": {"Hall_coefficient_1e-10_m3_C": {"r²SCAN": {"equal_mean_free_paths": {"field along a": -1.34, "field along c": 6.79, "mean": 1.37}, "equal_relaxation_times": {"field along a": 2.96, "field along c": 6.09, "mean": 4.0}}}, "largest_change_of_a_component_with_finer_meshes_and_sheets_in_r²SCAN": {"equal_mean_free_paths": {"1e-10_m3_C": 0.005, "percent_of_the_largest_component": 0.1}, "equal_relaxation_times": {"1e-10_m3_C": 0.003, "percent_of_the_largest_component": 0.0}}}, "copper_calculated_likewise": {"Hall_coefficient_at_295_K_1e-10_m3_C": {"with_the_phonons'_scattering": {"r²SCAN": -0.399, "PBEsol": -0.389, "RPBE": -0.477}, "equal_mean_free_paths": {"r²SCAN": -0.357, "PBEsol": -0.358, "LAK": -0.35, "HSE06": -0.375}, "equal_relaxation_times": {"r²SCAN": -0.452, "PBEsol": -0.453, "LAK": -0.444, "HSE06": -0.472}}, "transverse_magnetoresistance_at_100_T_nm_percent": {"r²SCAN": 0.027, "PBEsol": 0.027, "LAK": 0.027, "HSE06": 0.028}}, "structure_in_r²SCAN": {"conventional_cell": {"lengths_A": [4.9254, 4.9254, 11.2566], "angles_deg": [90.0, 90.0, 90.0]}, "primitive_vectors_A": [[-2.4627, 2.4627, 5.6283], [2.4627, -2.4627, 5.6283], [2.4627, 2.4627, -5.6283]], "fractional_sites": [["Ba", 0.0001, 0.0001, 0.0], ["Pd", 0.3502, 0.3502, 0.0], ["Sn", 0.5875, 0.5875, 0.0], ["Sn", 0.7504, 0.2504, 0.5], ["Sn", 0.2504, 0.7504, 0.5]]}, "notes_on_the_results": {"doubts": ["For a field along at least one axis, the Hall coefficient's sign depends on the scattering.", "In r²SCAN its bands' parts of the mean Hall coefficient for equal paths nearly cancel, so unequal scattering could change even its sign."]}, "run_times": ["r²SCAN relaxation of the crystal, with a search for lower electronic states, in our DFT code (5 atoms): 698 s on 32 vCPUs (Intel Xeon).", "r²SCAN Fermi sheets at 295 K, with their orbits in a magnetic field, in our DFT code, in which at least one calculation stopped for want of memory: 53 s on 16 vCPUs (AMD EPYC).", "r²SCAN Fermi sheets at 295 K, with their orbits in a magnetic field, in our DFT code (5 atoms): 79 s on 16 vCPUs (Intel Xeon).", "r²SCAN Fermi sheets at 0 K, with their orbits in a magnetic field, in our DFT code, 2 runs (5 atoms): 30 to 194 s each on 16 vCPUs (AMD EPYC, Intel Xeon).", "PBEsol Fermi sheets at 295 K, with their orbits in a magnetic field, in our DFT code, in which at least one calculation stopped for want of memory: 54 s on 16 vCPUs (AMD EPYC).", "PBEsol Fermi sheets at 295 K, with their orbits in a magnetic field, in our DFT code (5 atoms): 47 s on 16 vCPUs (AMD EPYC).", "LAK Fermi sheets at 295 K, with their orbits in a magnetic field, in our DFT code (5 atoms): 191 s on 16 vCPUs (AMD EPYC).", "HSE06 Fermi sheets at 295 K, with their orbits in a magnetic field, in our DFT code, in which at least one calculation stopped for want of memory: 193 s on 16 vCPUs (Intel Xeon).", "HSE06 Fermi sheets at 295 K, with their orbits in a magnetic field, in our DFT code (5 atoms): 50 s on 16 vCPUs (AMD EPYC).", "r²SCAN with spin–orbit coupling Fermi sheets at 295 K, with their orbits in a magnetic field, in our DFT code, in which at least one calculation stopped for want of memory: 111 s on 16 vCPUs (AMD EPYC).", "r²SCAN with spin–orbit coupling Fermi sheets at 295 K, with their orbits in a magnetic field, in our DFT code (5 atoms): 116 s on 16 vCPUs (Intel Xeon).", "r²SCAN Fermi sheets at 295 K, for the sum over their triangles, in our DFT code (5 atoms): 60 s on 16 vCPUs (Intel Xeon).", "PBEsol Fermi sheets at 295 K, for the sum over their triangles, in our DFT code (5 atoms): 29 s on 16 vCPUs (AMD EPYC).", "HSE06 Fermi sheets at 295 K, for the sum over their triangles, in our DFT code (5 atoms): 98 s on 16 vCPUs (AMD EPYC).", "r²SCAN with spin–orbit coupling Fermi sheets at 295 K, for the sum over their triangles, in our DFT code (5 atoms): 142 s on 16 vCPUs (Intel Xeon)."]}